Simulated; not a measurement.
{"formula": "Ag3SnTe4", "space_group": "Pmn2_1", "property": "orbital make-up of the electronic states", "method": {"name": "r²SCAN+rVV10, with Löwdin's projections of the states", "program": "our DFT code", "known_error": "In our tests on 61 crystals, our DFT code and VASP agreed within 0.05 eV on a centre and 1 point on a share nine times in ten, but another choice of orbitals often changes a share by 10 to 60% of itself, and typically moves a centre by 0.1 eV, or by 0.3 for an early metal's d and 0.7 for a metal's p."}, "notes": ["Our DFT code projects the states on free atoms' orbitals, made orthogonal by Löwdin's method, and our own script averages over energy, so counts and shares are approximate.", "A shell's centre is the mean energy of the middle 80% of its filled states, over all its element's atoms, and its marks are the means around their 10% and 90% points. Its count includes its share of the bonds, so a formally empty shell has one too.", "Energies are from the Fermi level, and states are counted down to −12 eV, or −17 for Sn 5s, Sn 5p, Te 5s and Te 5p. A shell may have gaps between its marks, so its centre is a mean and needn't be a level. Weight in a distant band can pull a mark far out, and the centre too.", "Densities of states are of both spins, and are converged to about 5%, except beside narrow peaks and in dips. Those at the Fermi level are averaged over about 0.1 eV, so beside a steep edge they take in its tail.", "The rest of the states lies in shells that aren't named, such as most elements' outer s, or in no orbital, as between the atoms. Most metals' empty p shells aren't projected on, so their neighbours' counts and shares take in part of that weight.", "These states are calculated without spin–orbit coupling, which would split Sn 5p and Te 5p."], "caution": "The crystal's structure or ground state is in some doubt; see the notes after the results.", "structure": {"cell": {"a": 8.823, "b": 7.759, "c": 7.495}, "sites": [["Ag", "2a", 0, 0.1604, 0], ["Ag", "4b", 0.2483, 0.3297, 0.4923], ["Sn", "2a", 0, 0.8343, 0.499], ["Te", "2a", 0, 0.1678, 0.634], ["Te", "2a", 0, 0.8303, 0.1272], ["Te", "4b", 0.2473, 0.3397, 0.1275]], "relaxed_in": "r²SCAN+rVV10", "starting_structure": "a calculated one from the Alexandria database"}, "values": {"filled_shells": {"Ag 4d": {"electrons_per_atom": 9.8, "centre_eV": -3.99, "lower_mark_eV": -4.6, "upper_mark_eV": -2.3}, "Sn 5s": {"electrons_per_atom": 1.4, "centre_eV": -7.96, "lower_mark_eV": -11.9, "upper_mark_eV": -5.1}, "Sn 5p": {"electrons_per_atom": 2.2, "centre_eV": null, "lower_mark_eV": null, "upper_mark_eV": -1.5}, "Te 5s": {"electrons_per_atom": 1.8, "centre_eV": -11.14, "lower_mark_eV": -11.9, "upper_mark_eV": -7.1}, "Te 5p": {"electrons_per_atom": 4.5, "centre_eV": -2.47, "lower_mark_eV": -4.9, "upper_mark_eV": -0.4}}, "states_at_the_fermi_level_per_eV_per_atom": 0.47, "mean_states_per_eV_per_atom_in_ranges_from_the_fermi_level": {"−1.5 to 0 eV": 0.75, "−0.3 to 0 eV": 0.66, "0 to 0.3 eV": 0.32, "0 to 1.5 eV": 0.15}, "shares_at_the_fermi_level_percent": {"Te 5p": 77, "Ag 4d": 17, "Sn 5p": 2, "Te 5s": 1, "the rest": 3}, "states_at_the_fermi_level_per_eV_per_atom_of_its_element": {"Ag 4d": 0.21, "Sn 5s": 0.006, "Sn 5p": 0.058, "Te 5s": 0.005, "Te 5p": 0.72}}, "ground_state": {"method": "r²SCAN+rVV10", "program": "our DFT code", "energy_above_hull_meV_per_atom": 51, "magnetic_order": "none"}, "notes_on_the_results": {"notes": ["Part of Sn 5p lies far down, among the s bands, which pull its lower mark down to −11.1 eV, and can pull its centre too, which comes out at −4.21 eV, so neither is given as a value.", "Within 1.5 eV of the Fermi level the density of states, per eV and atom and averaged over about 0.1 eV, is highest (1.02) at −0.80 eV. It stays above half of that from −1.43 to −0.03 eV. Unaveraged, it is under 0.002, as in a gap or a very light band, from about +0.63 to +1.08 eV.", "The remaining notes are on the crystal's structure and ground state.", "Another structure of this formula, one from Alexandria in space group I-42m, lies 6 meV per atom below the crystal."]}, "run_times": {"this_property": ["Our DFT code, r²SCAN+rVV10 single point with density of states (16 atoms, 100 k-points, 648-point k-mesh for the density of states): 3.2 min on 16 vCPUs (Intel Xeon)."]}}